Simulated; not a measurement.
{"film": "amorphous InGaZnO₄ of low density (5.53 g/cm³)", "defect": "one added H", "method": "Plane-wave PAW DFT in VASP 6.6.1, with the potentials In_d, Ga_d_GW, Zn, O and H, at 450 eV, in a periodic amorphous cell of about 72 metal atoms, made self-consistent at the one k-point (¼, ¼, ¼). Each run begins with a rough one in PBEsol, which in a charged cell gives a BRMIX warning, as it starts from neutral atoms. Every run is a single point at a structure that r²SCAN relaxed in our DFT code, in a cell that a learned potential had quenched. A defect's structure is a minimum from a search about one site. It needn't be the lowest there, nor its charge the stable one. The cell has one defect for about 100 O, and a uniform background cancels any charge. Its O are matched to the perfect film's by the least movement, which also names any vacant site, and a distance from the defect is from the nearest of that site and its H. The O K edge is the absorption of X-rays by one O's 1s electron, in the dipole approximation, as the mean of three polarisations. The cell is made self-consistent, without spin, with a whole 1s electron or half of one taken from that O and from the cell, in the meta-GGA r²SCAN or LAK. With that density held, the empty levels are found at four special k-points. A line's energy is its level, plus the cost in total energy of the whole hole in the same functional, plus one constant for each method, which puts crystalline ZnO's highest peak at 537.6 eV, the median of seven published spectra, which span 1.1 eV. Lines are Gaussians, 1 eV wide at half height, and there are no vibrations or excitations of a second electron. Everything is for 528 to 548 eV. The edge is where the cross-section first reaches 0.25 Mb, the mean energy is weighted by it, and a peak is a maximum that stands out by 3% of the highest. An initial-state shift is the depth of r²SCAN's 1s level with no hole, less the mean in the perfect cell. For that, the levels of the half of the atoms that lie furthest from the defect are aligned with the perfect cell's. The O is the hydroxyl's, or at a vacancy the one within 4 Å whose level the vacancy changes most, up or down. It's compared with the O at the same site of the perfect film. A film's spectrum would be the mean over all its O. The initial-state shifts aren't corrected for the charged defect's periodic images or background. In, Ga and Zn count as bonded to O within 2.65, 2.35 and 2.5 Å, and to H within 2.45, 2.2 and 2.25, and H to O within 1.3.", "film's_making": "The film is modelled by 8 cubic, periodic and stoichiometric cells of 168 atoms, with no surface and no hydrogen of their own. A learned potential cooled each from a melt, at 10 K/ps from 1,900 to 700 K, in a swollen box that it then released, which left it less dense, with wider voids. r²SCAN relaxed the cells to zero pressure, though a cube keeps a shear stress of about 1 GPa, and aged them: it put a vacancy (neutral, and +2) or a proton at each O, or a hydride beside each metal atom, relaxed, undid that and relaxed again, and kept any form that was over 0.04 eV lower with no O–O or metal–metal bond. A wider search can still find lower ones. A sputtered or ALD film isn't made so, and its structure may differ.", "known_errors": "At three sites in r²SCAN with a whole hole, a 3×3×3 mesh in place of the four k-points changed the cross-section by 1% on average, and moved the edge and peaks by at most 0.1 eV, though a faint peak can come or go. No larger cell was tried, and no second code has repeated a spectrum.", "lab_check": "Six measured peaks of crystalline β-Ga₂O₃, In₂O₃ and Mg(OH)₂ were compared with our nearest ones. On the scale that we had fixed beforehand, from the highest peaks of ZnO and MgO, r²SCAN's with a whole hole were 1.0 eV off on average, or 30% of the peaks' spacing, which misses our bar of 15%. That matched different peaks of MgO, so after seeing the spectra we set the scale here on ZnO alone. On it the miss is 0.5 eV (15%) with a whole hole in either functional, which is no fresh test. Half a hole does as well on the oxides, but gives no separate first peak in the hydroxide. The heights weren't checked, and we found no measured spectrum of a film like these or of a defect.", "series": "O K edges: added H atoms in amorphous InGaZnO₄ of low density (5.53 g/cm³)", "cell": {"name": "cell 1, site 145", "atoms_with_no_defect": "In24 Ga24 Zn24 O96", "side_Å": 13.11, "film's_density_g/cm³": 5.53}, "charge": "+1", "hydrogen_is": "a hydroxyl", "atoms_within_4_Å_of_the_defect_or_described_below,_by_their_numbers_in_this_cell,_xyz_in_Å": "H 168: 0.00 0.00 0.00; O 145: -0.18 0.63 0.71; O 163: -0.89 1.65 -1.57; In 8: 1.86 1.31 1.28; Ga 28: -1.65 2.04 0.15; O 90: 2.75 -0.11 -0.07; In 3: -0.86 0.31 2.85; Ga 44: -1.80 0.35 -2.39; O 80: 1.18 0.09 2.96; O 141: -0.81 -1.03 -3.04; O 91: -2.04 1.79 1.97; O 121: 1.80 2.81 -0.32; Zn 53: 2.83 -0.65 -2.00; O 165: -3.30 -0.31 -1.44; Zn 48: 2.44 2.17 -2.04; O 134: -2.80 -2.59 0.57; O 148: -1.13 3.83 -0.18", "about_this_form": ["The film doesn't go back once this defect is undone, so its changes include a lasting rearrangement."], "O": "atom 145", "is": "a hydroxyl's O", "neighbours_(and_how_many_O_each_metal_has)": "Ga at 2.12 Å (5 O), In at 2.23 Å (6 O), In at 2.27 Å (5 O); H at 0.964 Å", "from_the_defect_Å": 0.96, "in_the_perfect_film": "Ga at 1.90 Å (5 O), In at 2.25 Å (6 O), In at 2.25 Å (6 O), In at 2.32 Å (5 O)", "moved_from_there_Å": 1.99, "initial-state_shift_in_r²SCAN_eV": 0.65, "of_which_the_change_from_the_perfect_film_eV": 1.05, "absorption_in_the_perfect_film": {"cross-section_in_Mb_at_every_0.5_eV_from_528_eV": {"r²SCAN, whole hole": "0.00 0.00 0.00 0.00 0.00 0.02 0.08 0.23 0.46 0.69 0.79 0.77 0.76 0.84 0.87 0.81 0.73 0.65 0.55 0.52 0.60 0.72 0.78 0.70 0.59 0.57 0.59 0.57 0.45 0.34 0.32 0.32 0.37 0.41 0.41 0.43 0.50 0.54 0.48 0.40 0.36", "r²SCAN, half a hole": "0.00 0.00 0.00 0.00 0.02 0.06 0.15 0.29 0.49 0.65 0.70 0.67 0.77 0.96 1.01 0.98 0.87 0.71 0.62 0.65 0.71 0.80 0.87 0.87 0.83 0.76 0.76 0.70 0.54 0.44 0.40 0.42 0.45 0.44 0.44 0.50 0.58 0.58 0.52 0.48 0.47", "LAK, whole hole": "0.00 0.00 0.00 0.00 0.01 0.03 0.10 0.25 0.47 0.66 0.73 0.74 0.77 0.84 0.85 0.77 0.69 0.62 0.53 0.50 0.56 0.66 0.72 0.67 0.60 0.56 0.55 0.55 0.45 0.36 0.33 0.34 0.38 0.41 0.40 0.42 0.48 0.52 0.47 0.40 0.36"}, "peaks_in_eV_(and_Mb)": {"r²SCAN, whole hole": "533.0 (0.79), 534.8 (0.87), 539.0 (0.78), 546.4 (0.55)", "r²SCAN, half a hole": "535.0 (1.01), 539.1 (0.88), 546.2 (0.59)", "LAK, whole hole": "534.8 (0.86), 539.0 (0.72), 546.4 (0.52)"}, "edge_eV": {"r²SCAN, whole hole": 531.55, "r²SCAN, half a hole": 531.38, "LAK, whole hole": 531.49}, "mean_energy_eV": {"r²SCAN, whole hole": 538.78, "r²SCAN, half a hole": 538.95, "LAK, whole hole": 538.79}}, "absorption_with_the_defect": {"cross-section_in_Mb_at_every_0.5_eV_from_528_eV": {"r²SCAN, whole hole": "0.00 0.00 0.00 0.00 0.00 0.00 0.00 0.00 0.02 0.06 0.16 0.38 0.77 1.26 1.56 1.47 1.13 0.78 0.63 0.58 0.52 0.51 0.54 0.53 0.49 0.58 0.68 0.65 0.63 0.60 0.54 0.49 0.48 0.50 0.47 0.45 0.45 0.48 0.50 0.53 0.54", "r²SCAN, half a hole": "0.00 0.00 0.00 0.00 0.00 0.00 0.00 0.00 0.02 0.06 0.13 0.23 0.37 0.57 0.91 1.20 1.29 1.21 0.99 0.78 0.63 0.59 0.66 0.63 0.59 0.71 0.80 0.81 0.81 0.75 0.65 0.59 0.60 0.59 0.54 0.51 0.52 0.54 0.58 0.62 0.65", "LAK, whole hole": "0.00 0.00 0.00 0.00 0.00 0.00 0.00 0.01 0.04 0.11 0.26 0.55 0.96 1.28 1.34 1.23 1.00 0.74 0.61 0.57 0.51 0.51 0.53 0.50 0.48 0.55 0.62 0.60 0.60 0.59 0.53 0.47 0.46 0.51 0.50 0.46 0.46 0.47 0.48 0.50 0.52"}, "peaks_in_eV_(and_Mb)": {"r²SCAN, whole hole": "535.1 (1.57), 541.1 (0.68)", "r²SCAN, half a hole": "536.0 (1.29), 539.1 (0.67), 541.9 (0.81)", "LAK, whole hole": "534.8 (1.34), 541.1 (0.62), 544.7 (0.51)"}, "edge_eV": {"r²SCAN, whole hole": 533.25, "r²SCAN, half a hole": 533.57, "LAK, whole hole": 532.98}, "mean_energy_eV": {"r²SCAN, whole hole": 539.46, "r²SCAN, half a hole": 540.13, "LAK, whole hole": 539.38}}, "change_from_the_perfect_film_eV": {"edge": {"r²SCAN, whole hole": 1.7, "r²SCAN, half a hole": 2.19, "LAK, whole hole": 1.49}, "mean energy": {"r²SCAN, whole hole": 0.68, "r²SCAN, half a hole": 1.18, "LAK, whole hole": 0.59}}, "run_times": ["r²SCAN ground state, with core levels and field gradients, in VASP, 2 runs (168 to 169 atoms): 665 to 1,008 s each on 16 vCPUs (AMD EPYC, Intel Xeon).", "r²SCAN single point with a core hole, and its absorption at that density, in VASP, 2 runs (168 to 169 atoms): 2,588 to 2,753 s each on 16 vCPUs (AMD EPYC, Intel Xeon).", "r²SCAN single point with half a core hole, and its absorption at that density, in VASP, 2 runs (168 to 169 atoms): 2,434 to 2,536 s each on 16 vCPUs (AMD EPYC, Intel Xeon).", "LAK single point with a core hole, and its absorption at that density, in VASP, 2 runs (168 to 169 atoms): 1,644 to 1,980 s each on 16 vCPUs (Intel Xeon).", "LAK ground state, with core levels and field gradients, in VASP, 2 runs (168 to 169 atoms): 863 to 977 s each on 16 vCPUs (AMD EPYC, Intel Xeon)."]}